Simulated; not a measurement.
{"material": "amorphous Si₀.₆P₀.₄O₂.₂ on monolayer WS₂", "family": "amorphous insulators on monolayer channels", "design": {"channel": "WS2", "host": "Si", "guest": "P", "share": 0.4, "nitrogen": 0}, "what": "one periodic stack of amorphous Si₀.₆P₀.₄O₂.₂ and monolayer WS₂, with two interfaces", "formula": "W12H8O92P16S24Si24", "method": "A stack is periodic, with one perfect trigonal prismatic sheet of 12 formula units between the two faces of a film of the insulator. The film was melted and quenched alone by the learned potential PET-MAD, with every mass set to 25 u, and four hydrogens on each face, which extra anions balance (two H₂O in an oxide). Restraints kept it within 21 Å, the anions apart, and each hydrogen on an anion near its face. That potential, with D3's dispersion, laid the sheet on the film and set the stack's height. Then r²SCAN+rVV10 relaxed its atoms for up to about eight steps at Γ, and r²SCAN at one other k-point lined up the sheet and the film's middle by the potentials at their atoms. The insulator's edges are medians over 6 cells of the glass alone, which PET-MAD quenched and r²SCAN relaxed. They are from PBE0 with 1/ε∞ of exact exchange, in one snapshot of PET-MAD's zero-point and 300 K vibrations. The sheet is cut from the 2H crystal, as r²SCAN+rVV10 relaxes that. Its edges are the free sheet's in HSE06, each moved as spin–orbit coupling moves r²SCAN's. The code is our DFT code, but for the crystal, the spin–orbit shifts and the glass's ε∞, which are VASP's. VASP is version 6.6.1, in our patched build r9 for the channel, and its unpatched build for the permittivity. Stacks and cells of the glass are tested by their structures, with limits of our own, and those that fail are left out of the means. A stack fails if its film flew apart in the melt, if its film is polarised, if it holds a molecule of N₂, or if it partly crystallised. A cell of the glass fails for either of the last two reasons, and also counts as partly crystallised if neighbouring cations' bond-order vectors q₆ overlap by over 0.5 on average. One with a bond between two anions is also run in r²SCAN on 2×2×2 k-points, and fails unless it has a gap of at least 0.5 eV there. Any that fail several tests are counted under only one. The method's own check against measurements was made without these tests. A film counts as polarised if its ions' formal charges, such as −2 for O, add up to a dipole of over 15 e Å, or if its potential varies by over 1 eV with depth. That potential is r²SCAN's at the atoms, less the bulk glass's, averaged over each of six layers 3 Å deep, and without the part that the two surfaces share in the median of this design's films. In 1 of the 6 cells of the glass that count, the conduction edge passes over a different number of empty levels in the snapshot than at rest, so its shift with the vibrations is partly a change of level.", "check_against_measurements": {"summary": "This method failed its check, against 20 barriers for holes by photoemission on MoS₂ and WS₂ of one or more layers. A change of insulator was 1.31 eV off (root mean square), where 0.5 was allowed and predicting no change gives 1.28. The values were 1.0 eV off, and the worst, one each of TiO₂ and ZnO, 2.5 eV. Three changes of channel on silica were 0.95 eV off, against 0.57. Six conduction edges by internal photoemission were from 0.4 eV too low to 1.4 eV too high. These figures are from before hydrogen was tethered to the anions in the melt. The channel's gap, which the barrier for electrons subtracts, is unchecked, as are the density, the permittivity and the bonds.", "properties": {}}, "caveats": ["A stack has a gap if r²SCAN gives it over 0.3 eV at its one k-point. The others are averaged in, and the mean is unsound if they are the majority.", "By our own rule, a cell is partly crystallised if its cations' strongest Bragg peak is over half a perfect crystal's. Glassy ones have 0.15 to 0.4 of it, and some lie between.", "The hybrid's gaps of these glasses can miss those of real films by about 2 eV either way. Silica's is 9.9 eV against a measured 8.9 (Afanas'ev and Stesmans, 2000).", "The quick quench leaves defects in some films, such as molecules of water, or silicon with under four anions."], "caution": "Some of these results are doubtful; see the notes after them.", "against_photoemission": "This very pair wasn't compared. In the check's SiO₂ on monolayer WS₂, the barrier for holes is 0.97 eV above one group's measured value. In the check's SiO₂ on multilayer WS₂, the insulator's conduction edge over the channel's valence edge is 0.59 eV above one group's measured value, and the barrier for holes is 0.85 eV above one group's measured value. This design may miss by another amount.", "this_stack": {"electron_barrier_ev": 1.905, "hole_barrier_ev": 5.764, "r2scan_gap_at_one_k_point_ev": 2.503}, "mean_of_all_stacks": {"electron_barrier_ev": 2.291, "hole_barrier_ev": 5.375, "percent_with_a_gap": 100.0}, "stacks_in_the_mean": "3 of 16", "partly_crystallised": false, "strongest_bragg_peak_of_the_cations": 0.253, "closest_pair_across_without_hydrogen": {"atoms": "S–O", "angstrom": 2.95}, "hydrogens_on_no_anion": 0, "oxygens_with_two_or_more_hydrogens": 0, "silicons_with_under_four_anions": 0, "quench_ps": 13.8, "structure_from_learned_potential": {"lattice_angstrom": [[10.97, 0.0, 0.0], [-5.485, 9.5, 0.0], [0.0, 0.0, 28.373]], "sites_fractional": [["W", 0.1565, 0.6426, 0.057], ["S", 0.8238, 0.3095, 0.0019], ["S", 0.823, 0.3096, 0.1124], ["W", 0.3238, 0.9761, 0.0565], ["S", 0.9904, 0.6424, 0.0018], ["S", 0.9906, 0.6442, 0.1119], ["W", 0.1568, 0.1428, 0.0565], ["S", 0.8227, 0.8095, 0.0016], ["S", 0.8243, 0.8102, 0.1117], ["W", 0.323, 0.4759, 0.0572], ["S", 0.9902, 0.1432, 0.0017], ["S", 0.9909, 0.1422, 0.1119], ["W", 0.4905, 0.8099, 0.0572], ["S", 0.1561, 0.475, 0.0026], ["S", 0.1568, 0.4765, 0.1124], ["W", 0.4904, 0.3094, 0.0566], ["S", 0.1568, 0.9759, 0.0014], ["S", 0.1568, 0.9755, 0.1107], ["W", 0.6571, 0.6433, 0.057], ["S", 0.3238, 0.3101, 0.0016], ["S", 0.3239, 0.3096, 0.1113], ["W", 0.8232, 0.9765, 0.0568], ["S", 0.4894, 0.6422, 0.0029], ["S", 0.4904, 0.6432, 0.1123], ["W", 0.6569, 0.1428, 0.057], ["S", 0.3241, 0.8089, 0.002], ["S", 0.3232, 0.8102, 0.1119], ["W", 0.8238, 0.476, 0.057], ["S", 0.4904, 0.1428, 0.0016], ["S", 0.4891, 0.1427, 0.1117], ["W", 0.9897, 0.809, 0.0564], ["S", 0.6573, 0.4769, 0.0019], ["S", 0.6566, 0.4763, 0.1118], ["W", 0.9894, 0.3088, 0.0574], ["S", 0.656, 0.9755, 0.0017], ["S", 0.657, 0.9767, 0.1122], ["O", 0.1074, 0.6247, 0.827], ["Si", 0.7838, 0.0601, 0.5327], ["O", 0.282, 0.4886, 0.6952], ["O", 0.2959, 0.3657, 0.7743], ["O", 0.1631, 0.8005, 0.9], ["O", 0.4786, 0.3774, 0.5683], ["Si", 0.155, 0.9999, 0.2282], ["O", 0.0029, 0.349, 0.4412], ["Si", 0.4024, 0.4346, 0.8177], ["Si", 0.0732, 0.0787, 0.3212], ["P", 0.19, 0.1376, 0.4869], ["O", 0.3803, 0.7835, 0.8516], ["O", 0.211, 0.0535, 0.8856], ["P", 0.9209, 0.9009, 0.7933], ["O", 0.0025, 0.1985, 0.2306], ["O", 0.3673, 0.9467, 0.3092], ["Si", 0.7848, 0.9301, 0.6292], ["P", 0.4935, 0.8706, 0.6259], ["O", 0.5091, 0.8057, 0.5777], ["O", 0.6916, 0.2591, 0.3391], ["Si", 0.3706, 0.6651, 0.3589], ["O", 0.3733, 0.1005, 0.5621], ["O", 0.9065, 0.1378, 0.4937], ["O", 0.2105, 0.1444, 0.1988], ["O", 0.4389, 0.5362, 0.6238], ["P", 0.1084, 0.9418, 0.404], ["Si", 0.6084, 0.1437, 0.8415], ["P", 0.7108, 0.7165, 0.4855], ["O", 0.8111, 0.5962, 0.7624], ["Si", 0.6328, 0.702, 0.3879], ["O", 0.1033, 0.2398, 0.3135], ["O", 0.6425, 0.9316, 0.6481], ["O", 0.9213, 0.3065, 0.2951], ["O", 0.1415, 0.051, 0.7033], ["O", 0.6026, 0.2697, 0.5151], ["Si", 0.8662, 0.3712, 0.4482], ["P", 0.0423, 0.2903, 0.2722], ["O", 0.4824, 0.1443, 0.8725], ["O", 0.069, 0.2425, 0.7202], ["P", 0.5145, 0.7913, 0.5221], ["O", 0.4756, 0.0786, 0.3907], ["O", 0.1103, 0.7971, 0.7045], ["O", 0.747, 0.7685, 0.6324], ["O", 0.003, 0.8707, 0.2123], ["O", 0.6454, 0.6644, 0.7186], ["O", 0.3805, 0.3161, 0.8554], ["O", 0.82, 0.9942, 0.5768], ["Si", 0.7148, 0.509, 0.4199], ["O", 0.3834, 0.7477, 0.4976], ["O", 0.1596, 0.445, 0.2616], ["P", 0.3971, 0.6637, 0.8786], ["O", 0.6284, 0.4886, 0.6511], ["O", 0.7388, 0.3031, 0.8418], ["O", 0.0091, 0.5889, 0.7468], ["O", 0.4612, 0.6106, 0.3875], ["O", 0.5076, 0.2829, 0.7468], ["O", 0.1995, 0.5691, 0.3472], ["O", 0.7622, 0.3984, 0.5859], ["O", 0.1419, 0.2308, 0.457], ["O", 0.2154, 0.7089, 0.2616], ["O", 0.8776, 0.6828, 0.6851], ["P", 0.285, 0.4413, 0.642], ["O", 0.282, 0.7275, 0.7585], ["P", 0.9592, 0.698, 0.7324], ["O", 0.7458, 0.1762, 0.5524], ["O", 0.5288, 0.7154, 0.9043], ["O", 0.6809, 0.5643, 0.4703], ["O", 0.1529, 0.0356, 0.2839], ["O", 0.1187, 0.0867, 0.5315], ["O", 0.3706, 0.7795, 0.6536], ["O", 0.683, 0.7775, 0.4389], ["O", 0.8606, 0.5022, 0.4233], ["O", 0.5001, 0.0165, 0.6109], ["O", 0.2659, 0.9808, 0.6383], ["P", 0.7458, 0.3176, 0.5438], ["O", 0.6805, 0.1841, 0.2483], ["Si", 0.6884, 0.6341, 0.7701], ["O", 0.6411, 0.9388, 0.5069], ["O", 0.5917, 0.3495, 0.4082], ["O", 0.3548, 0.2372, 0.489], ["Si", 0.4549, 0.2539, 0.534], ["O", 0.18, 0.0203, 0.4517], ["Si", 0.4758, 0.3928, 0.626], ["P", 0.7493, 0.9219, 0.3064], ["O", 0.7327, 0.2263, 0.4291], ["Si", 0.7158, 0.6458, 0.6702], ["O", 0.3603, 0.5432, 0.8425], ["Si", 0.2158, 0.9589, 0.6943], ["Si", 0.6204, 0.2248, 0.3911], ["O", 0.3114, 0.309, 0.649], ["O", 0.6991, 0.8637, 0.2593], ["O", 0.3629, 0.0223, 0.7235], ["Si", 0.2366, 0.5938, 0.2899], ["Si", 0.3341, 0.877, 0.2566], ["O", 0.8433, 0.8075, 0.5088], ["P", 0.4397, 0.1366, 0.7623], ["O", 0.6613, 0.0416, 0.8617], ["Si", 0.213, 0.7127, 0.8703], ["O", 0.6737, 0.82, 0.348], ["O", 0.4788, 0.9059, 0.2313], ["O", 0.9127, 0.9902, 0.7521], ["O", 0.4061, 0.668, 0.3014], ["O", 0.7655, 0.7837, 0.8006], ["O", 0.9625, 0.8307, 0.4069], ["O", 0.5753, 0.6859, 0.5168], ["Si", 0.1954, 0.3893, 0.7389], ["P", 0.9849, 0.1967, 0.4458], ["O", 0.2094, 0.8897, 0.3863], ["O", 0.3173, 0.0971, 0.7999], ["P", 0.1465, 0.6129, 0.7736], ["O", 0.9224, 0.1069, 0.4048], ["Si", 0.3652, 0.9336, 0.3658], ["O", 0.7028, 0.6053, 0.3791], ["Si", 0.0137, 0.0817, 0.7077], ["O", 0.914, 0.0321, 0.6624], ["O", 0.1383, 0.0704, 0.3715], ["O", 0.5399, 0.0929, 0.7877], ["O", 0.1621, 0.4166, 0.6148], ["O", 0.403, 0.8143, 0.3804], ["O", 0.5634, 0.5267, 0.8025], ["O", 0.7271, 0.0481, 0.3192], ["O", 0.0024, 0.8282, 0.7704], ["Si", 0.7495, 0.1979, 0.2988], ["P", 0.405, 0.0856, 0.6143], ["O", 0.4836, 0.2279, 0.637], ["Si", 0.3484, 0.1553, 0.8546], ["O", 0.9068, 0.9695, 0.3149], ["O", 0.8594, 0.3935, 0.5045], ["O", 0.9912, 0.9806, 0.8357], ["O", 0.2709, 0.9503, 0.2231], ["O", 0.248, 0.6087, 0.9047], ["O", 0.1213, 0.4601, 0.7703], ["H", 0.1459, 0.1807, 0.2012], ["H", 0.9185, 0.8641, 0.225], ["H", 0.6105, 0.0905, 0.2371], ["H", 0.5359, 0.8658, 0.2425], ["H", 0.8306, 0.3175, 0.8347], ["H", 0.1835, 0.8987, 0.8943], ["H", 0.5975, 0.9422, 0.8652], ["H", 0.1202, 0.0282, 0.8692]]}, "structure_after_r2scan": {"lattice_angstrom": [[10.97, 0.0, 0.0], [-5.485, 9.5, 0.0], [0.0, 0.0, 28.373]], "sites_fractional": [["W", 0.186, 0.6067, 0.0542], ["S", 0.8524, 0.2732, 0.9986], ["S", 0.8527, 0.2734, 0.1094], ["W", 0.3527, 0.9404, 0.0545], ["S", 0.0197, 0.6067, 0.9988], ["S", 0.0193, 0.6068, 0.1095], ["W", 0.1863, 0.1073, 0.0539], ["S", 0.8528, 0.7732, 0.9986], ["S", 0.8523, 0.7733, 0.1092], ["W", 0.3531, 0.4401, 0.054], ["S", 0.0192, 0.1068, 0.9985], ["S", 0.0186, 0.1064, 0.1089], ["W", 0.5195, 0.7734, 0.0542], ["S", 0.1861, 0.44, 0.9989], ["S", 0.186, 0.4395, 0.1095], ["W", 0.5199, 0.2736, 0.0537], ["S", 0.1863, 0.9403, 0.9991], ["S", 0.1855, 0.9407, 0.1094], ["W", 0.686, 0.6065, 0.054], ["S", 0.353, 0.2736, 0.9984], ["S", 0.3542, 0.2741, 0.1087], ["W", 0.8522, 0.9398, 0.0538], ["S", 0.5196, 0.6065, 0.999], ["S", 0.5195, 0.6066, 0.1095], ["W", 0.686, 0.1066, 0.0541], ["S", 0.3527, 0.7742, 0.9992], ["S", 0.3526, 0.7733, 0.1096], ["W", 0.8528, 0.44, 0.054], ["S", 0.5191, 0.1059, 0.9987], ["S", 0.5197, 0.1075, 0.1095], ["W", 0.0193, 0.7734, 0.0541], ["S", 0.6866, 0.4404, 0.9985], ["S", 0.686, 0.4398, 0.1092], ["W", 0.019, 0.2733, 0.054], ["S", 0.6854, 0.9398, 0.9986], ["S", 0.6861, 0.9401, 0.1095], ["O", 0.0829, 0.6181, 0.8233], ["Si", 0.7813, 0.0765, 0.5354], ["O", 0.2671, 0.4902, 0.6928], ["O", 0.2871, 0.3745, 0.7728], ["O", 0.121, 0.7913, 0.8934], ["O", 0.4668, 0.3785, 0.5667], ["Si", 0.1477, 0.0232, 0.2317], ["O", 0.9996, 0.3595, 0.4411], ["Si", 0.3916, 0.445, 0.8168], ["Si", 0.0712, 0.0982, 0.3255], ["P", 0.182, 0.1473, 0.49], ["O", 0.3526, 0.7895, 0.8504], ["O", 0.2112, 0.0644, 0.8881], ["P", 0.9153, 0.8996, 0.7941], ["O", 0.9944, 0.2052, 0.24], ["O", 0.3504, 0.9568, 0.3141], ["Si", 0.7758, 0.9324, 0.6298], ["P", 0.4863, 0.8754, 0.6262], ["O", 0.5042, 0.8156, 0.5772], ["O", 0.6798, 0.2695, 0.3404], ["Si", 0.3685, 0.6822, 0.3614], ["O", 0.3687, 0.1017, 0.5616], ["O", 0.9057, 0.1576, 0.4973], ["O", 0.2064, 0.1607, 0.1989], ["O", 0.4235, 0.5374, 0.6213], ["P", 0.0965, 0.9472, 0.4073], ["Si", 0.6035, 0.154, 0.8419], ["P", 0.7171, 0.7388, 0.4846], ["O", 0.7996, 0.5976, 0.7596], ["Si", 0.6306, 0.7159, 0.3874], ["O", 0.0937, 0.2582, 0.323], ["O", 0.6338, 0.9338, 0.6491], ["O", 0.9166, 0.3275, 0.3001], ["O", 0.1357, 0.0538, 0.7035], ["O", 0.5981, 0.2765, 0.5148], ["Si", 0.8638, 0.3832, 0.4479], ["P", 0.0364, 0.3051, 0.2792], ["O", 0.4826, 0.1659, 0.8718], ["O", 0.0607, 0.2433, 0.7181], ["P", 0.5161, 0.8066, 0.5217], ["O", 0.4677, 0.0936, 0.3944], ["O", 0.0989, 0.7977, 0.702], ["O", 0.7336, 0.7695, 0.6299], ["O", 0.9911, 0.8952, 0.2212], ["O", 0.6376, 0.6715, 0.7173], ["O", 0.3667, 0.3264, 0.8548], ["O", 0.8137, 0.0047, 0.5785], ["Si", 0.7164, 0.5258, 0.4204], ["O", 0.3873, 0.7611, 0.4955], ["O", 0.1556, 0.4574, 0.2667], ["P", 0.3755, 0.6726, 0.8769], ["O", 0.615, 0.4924, 0.6499], ["O", 0.7374, 0.3106, 0.8386], ["O", 0.9949, 0.5865, 0.742], ["O", 0.4591, 0.6256, 0.3889], ["O", 0.4957, 0.2825, 0.7434], ["O", 0.197, 0.5857, 0.3511], ["O", 0.7577, 0.4186, 0.5841], ["O", 0.1386, 0.2431, 0.4596], ["O", 0.2042, 0.7206, 0.2656], ["O", 0.8669, 0.6866, 0.6827], ["P", 0.2705, 0.4407, 0.6401], ["O", 0.2658, 0.7205, 0.7569], ["P", 0.9475, 0.6985, 0.73], ["O", 0.7438, 0.1925, 0.5555], ["O", 0.5043, 0.7293, 0.9044], ["O", 0.6909, 0.5872, 0.4708], ["O", 0.1607, 0.074, 0.2869], ["O", 0.1232, 0.1139, 0.537], ["O", 0.3612, 0.7822, 0.6525], ["O", 0.6834, 0.7942, 0.4382], ["O", 0.8606, 0.5153, 0.4229], ["O", 0.496, 0.0233, 0.6123], ["O", 0.2609, 0.9852, 0.6386], ["P", 0.7421, 0.3315, 0.5438], ["O", 0.6817, 0.1979, 0.2501], ["Si", 0.6787, 0.6375, 0.7688], ["O", 0.6401, 0.9573, 0.5081], ["O", 0.5907, 0.3654, 0.4113], ["O", 0.3482, 0.2343, 0.4875], ["Si", 0.4477, 0.2551, 0.5333], ["O", 0.1471, 0.0162, 0.458], ["Si", 0.4637, 0.3968, 0.6245], ["P", 0.7512, 0.9408, 0.3076], ["O", 0.7294, 0.2383, 0.4294], ["Si", 0.7051, 0.6496, 0.6688], ["O", 0.3545, 0.5598, 0.8391], ["Si", 0.208, 0.96, 0.6947], ["Si", 0.614, 0.2381, 0.3929], ["O", 0.3, 0.3107, 0.6475], ["O", 0.7042, 0.8902, 0.2597], ["O", 0.3511, 0.0191, 0.7255], ["Si", 0.2304, 0.6085, 0.2934], ["Si", 0.3197, 0.89, 0.2606], ["O", 0.8494, 0.8351, 0.5072], ["P", 0.4303, 0.1404, 0.7628], ["O", 0.6525, 0.0505, 0.8631], ["Si", 0.1838, 0.7084, 0.8676], ["O", 0.6691, 0.8312, 0.3471], ["O", 0.4665, 0.923, 0.2363], ["O", 0.9103, 0.9951, 0.7543], ["O", 0.4009, 0.6855, 0.3038], ["O", 0.7584, 0.7847, 0.8001], ["O", 0.9518, 0.8321, 0.406], ["O", 0.5826, 0.706, 0.517], ["Si", 0.1836, 0.3915, 0.7371], ["P", 0.981, 0.208, 0.4486], ["O", 0.2052, 0.9008, 0.3942], ["O", 0.3108, 0.1078, 0.8006], ["P", 0.1282, 0.6081, 0.7711], ["O", 0.9157, 0.1104, 0.4097], ["Si", 0.3577, 0.9464, 0.3703], ["O", 0.6979, 0.6167, 0.3792], ["Si", 0.0064, 0.0815, 0.7088], ["O", 0.9034, 0.0258, 0.6643], ["O", 0.1329, 0.0787, 0.3757], ["O", 0.5312, 0.0993, 0.7884], ["O", 0.1474, 0.4128, 0.6125], ["O", 0.4023, 0.831, 0.3837], ["O", 0.5525, 0.5288, 0.8004], ["O", 0.7297, 0.0661, 0.3229], ["O", 0.9938, 0.8268, 0.7688], ["Si", 0.7458, 0.2126, 0.3012], ["P", 0.3988, 0.0902, 0.6144], ["O", 0.476, 0.2337, 0.6359], ["Si", 0.3431, 0.1681, 0.8555], ["O", 0.9062, 0.9838, 0.3188], ["O", 0.8555, 0.4031, 0.5043], ["O", 0.9859, 0.9738, 0.837], ["O", 0.2549, 0.9624, 0.2284], ["O", 0.2212, 0.6039, 0.9003], ["O", 0.1016, 0.4548, 0.7678], ["H", 0.1461, 0.2016, 0.1981], ["H", 0.9111, 0.9089, 0.2191], ["H", 0.608, 0.1073, 0.2381], ["H", 0.5218, 0.8791, 0.2447], ["H", 0.8288, 0.3231, 0.8322], ["H", 0.1652, 0.8945, 0.896], ["H", 0.5913, 0.9545, 0.8728], ["H", 0.1186, 0.0373, 0.8737]]}, "definitions": "The barrier for holes is the channel's valence edge less the insulator's, and that for electrons is the insulator's conduction edge less the channel's. By our own rule, the glass's valence edge passes over one filled level for every 20 anions, which in oxides usually puts it 0.2 to 0.7 eV under the highest, and with nitrogen can put it further. Its conduction edge passes over up to as many empty levels that are spread over fewer than ten atoms.", "notes_on_the_results": {"caveats": ["The barriers rest on the dipoles of the film's faces, which the potential and the assumed amount of hydrogen set, and the standard errors leave that out. The potential feels no long-range field, and nothing keeps a film unpolarised. So a stack's barriers are for the film's middle, between faces whose own can differ by up to 1 eV in the stacks that count. An insulator that is grown on a sheet may meet it quite differently, and its screening of the sheet's gap isn't included."]}, "run_times": ["r²SCAN and HSE06 on the channel in our DFT code, 2 runs (3 to 12 atoms): 22 to 28 s each on 16 vCPUs (AMD EPYC, Intel Xeon).", "melt, quench and vibrations of the glass with PET-MAD, 6 runs (112 atoms): 1,747 to 2,928 s each on 4 vCPUs (AMD EPYC).", "r²SCAN relaxation of the glass in our DFT code, 6 runs (112 atoms): 203 to 771 s each on 16 vCPUs (AMD EPYC, Intel Xeon).", "levels of the glass in our DFT code, once with HSE06 and twice with dielectric-dependent PBE0, 6 runs (112 atoms): 220 to 717 s each on 16 vCPUs (AMD EPYC, Intel Xeon).", "melt and quench of the film with PET-MAD, 16 runs (140 atoms): 918 to 2,385 s each on 4 vCPUs (AMD EPYC, Intel Xeon).", "relaxation of the sheet on the film with PET-MAD and D3, 16 runs (176 atoms): 372 to 1,249 s each on 4 vCPUs (AMD EPYC, Intel Xeon).", "r²SCAN+rVV10 relaxation of the stack in our DFT code, 16 runs (176 atoms): 63 to 156 s each on 16 vCPUs (AMD EPYC)."]}